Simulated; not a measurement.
{"material": "amorphous SiO₂/largely crystalline HfO₂ with an oxide layer of 50% Al and 50% Ca, at 3.6×10¹⁴ cations/cm²", "family": "thinner and thicker dipole layers between amorphous silica and largely crystalline hafnia", "design": {"dopant": "Al", "codopant": "Ca", "share": 50, "cations": 4}, "added_cations_1e14_per_cm2": {"Al": 1.81, "Ca": 1.81}, "method": "Learned potentials made this structure. NEP89 quenched the two films, and PET-MAD relaxed them, and then, with every mass set to 25 u, melted the middle of the stack at 5000 K, held it at 3200 K for 4.5 ps, cooled it to 1400 K in 9 ps and then to 100 K, and relaxed it. r²SCAN at 500 eV (PAW, Γ point, dipole correction) then relaxed it for up to 12 steps, towards 0.12 eV/Å. Atoms tagged 0 stayed where the potentials put them, and those tagged 2 moved as one body. The undoped stacks' and crystalline oxides' values were calculated beforehand in the DFT code, with the same PAW files. A threshold shift is the vacuum step of a blank, which is the same stack with a layer of HfO₂, less this stack's. The blank's layer has as many cations as this one. What HSE06 adds to the blank is taken from a blank with eight. No cell was tested for whether bonds still join the silica to the hafnia.", "check_against_measurements": "At this dose the method failed its check. With La, Al and Y, mean shifts from the blank were 0.165 V off, where predicting no shift gives 0.166, though the three came out in the measured order. From the stack with no layer, which wasn't the check's zero, they were 0.05 V off. The measured values were interpolated or scaled from other doses, and the other elements and quantities are unchecked at this one. Measured with Al alone, in other stacks: +40 mV for each 10¹⁴/cm² (Suarez-Segovia et al., IEEE Electron Device Letters), and +0.12 V for 0.56 nm of its oxide (Zheng et al., IEEE Transactions on Electron Devices, 2022). No measured shift was compared for Ca.", "limits": "There is no silicon channel, gate metal or fixed charge, and the layer was put at the interface by hand. The potentials have no explicit long-range electrostatics. PET-MAD's energies favour large dipoles more than r²SCAN's do, so it probably exaggerates differences between layers. The slab's free faces can set its gap. The melt's height is fixed by an assumed volume for each oxide, which the added thickness mostly repeats.", "note": "This is one small glass. Its step scatters from glass to glass by 0.6 to 1.2 V, depending on the layer, so only the mean of many is a prediction. A state's shares are as the DFT code divides it among the atoms, and another division would give other shares.", "zero_of_the_shifts": "The blank only adds HfO₂ to HfO₂, which should shift nothing, yet its vacuum step lies 0.21 ± 0.05 V from that of the stack with no layer, for an unknown cause. So the zero of these shifts is unsure by about that much, and those from the blank were mostly more negative than the measured ones.", "threshold_shift_of_all_cells_V": {"mean": -0.305, "standard_error": 0.076, "cells": 128, "mean_from_the_stack_with_no_layer": -0.091}, "r2SCAN": {"vacuum_step_hafnia_less_silica_eV": 0.061, "slab_gap_eV": 3.916, "highest_filled_state_shares": {"Si": 0.0, "O": 0.96, "Hf": 0.04, "Al": 0.0, "Ca": 0.0}, "lowest_empty_state_shares": {"Si": 0.14, "O": 0.55, "Hf": 0.25, "Al": 0.01, "Ca": 0.04}, "threshold_shift_V": -1.382, "largest_force_left_eV_per_angstrom": 0.419, "dopants": {"Al": {"effective_coordination_number": 3.94, "oxygen_bond_angstrom": 1.761, "share_of_its_oxygens_on_Si": 0.29, "share_of_its_oxygens_on_Hf": 0.86}, "Ca": {"effective_coordination_number": 4.2, "oxygen_bond_angstrom": 2.298, "share_of_its_oxygens_on_Si": 0.67, "share_of_its_oxygens_on_Hf": 0.67}}, "Si_O_Si_bridges": 40, "oxygens_on_one_Si": 16, "O_O_bonds": 0}, "structure_from_the_learned_potentials": {"cell_angstrom": [10.5, 10.5, 28.0], "elements": "Si Si O O O O Si Si O Si Si Si O O Si O O O O O Si Si Si O Si Si O O Si Si O Si O O O O O Si Si O O O O O O O O O O O Si O Si O O O Si O O O Si O O O O O O O O Si Si O O O O O Hf Hf Hf O O O Hf O O O O O Hf O Hf O Hf O O O O Hf O O Hf O Hf Hf Hf O O Hf Hf O Hf O O O O O Hf O O O O O Hf Hf Hf O Hf O Hf O O O O O O Hf O O O O O Hf O Hf O O Al Al O O Ca Ca O", "tags": "111011101000100000101010100111110001000011100110010010100101111001100101112111111212122221212121122212221112112222121112212121122211112222221121111111111", "positions_angstrom": [[1.58, 1.523, 11.384], [8.076, 1.136, 9.463], [1.814, 5.628, 9.773], [2.651, 1.291, 7.466], [5.248, 1.671, 13.395], [7.291, 5.856, 11.509], [3.67, 7.627, 12.267], [8.625, 1.405, 6.356], [4.574, 6.596, 11.339], [2.862, 2.906, 7.396], [1.826, 6.92, 8.749], [10.411, 3.842, 6.307], [1.303, 0.987, 16.385], [6.499, 3.457, 7.63], [7.624, 4.631, 7.674], [4.256, 3.054, 6.475], [7.015, 5.874, 6.85], [8.949, 10.359, 5.934], [4.37, 7.755, 13.699], [7.37, 8.236, 5.808], [9.319, 0.703, 12.25], [3.783, 0.12, 7.503], [2.39, 4.166, 10.173], [3.461, 9.398, 6.472], [7.858, 7.306, 11.774], [7.291, 8.768, 9.014], [8.755, 1.414, 8.0], [9.457, 7.334, 12.177], [8.751, 10.342, 17.05], [7.46, 4.385, 10.733], [8.632, 3.871, 11.767], [4.782, 5.07, 11.839], [2.096, 7.242, 5.603], [6.136, 8.044, 8.124], [7.091, 1.838, 5.87], [7.446, 3.872, 14.327], [9.135, 4.276, 7.219], [0.604, 6.722, 6.09], [6.324, 7.329, 6.661], [3.176, 3.6, 8.855], [8.523, 1.792, 13.144], [7.153, 7.84, 13.159], [7.242, 2.373, 10.076], [7.843, 4.937, 9.237], [9.776, 2.42, 5.724], [7.565, 8.169, 10.456], [1.678, 8.298, 9.592], [1.421, 3.504, 6.89], [3.222, 7.095, 7.926], [9.323, 1.267, 17.657], [3.409, 7.758, 6.448], [8.639, 8.682, 8.055], [8.65, 3.388, 13.327], [4.869, 7.239, 5.939], [3.538, 9.032, 11.39], [10.0, 7.893, 5.825], [8.78, 8.806, 6.407], [1.744, 0.285, 10.36], [7.026, 10.352, 9.262], [5.836, 4.053, 11.062], [3.646, 1.443, 13.692], [9.884, 3.906, 14.255], [1.36, 2.965, 10.635], [5.224, 0.85, 7.279], [3.758, 9.966, 8.964], [2.182, 6.993, 12.341], [3.413, 4.268, 11.419], [0.204, 5.249, 5.47], [0.657, 6.54, 7.708], [2.675, 9.488, 10.094], [5.748, 2.313, 6.758], [9.16, 0.732, 10.62], [3.921, 3.821, 18.025], [6.528, 2.438, 18.905], [7.906, 2.498, 22.525], [0.537, 8.914, 13.642], [5.878, 4.122, 17.921], [2.612, 5.243, 17.962], [0.082, 7.895, 18.371], [1.134, 2.53, 18.858], [3.402, 2.78, 14.598], [2.656, 6.003, 22.518], [8.967, 8.367, 14.195], [10.347, 2.501, 22.468], [9.552, 9.805, 15.645], [7.908, 5.997, 22.52], [2.649, 9.502, 22.522], [10.301, 7.754, 20.511], [9.052, 7.75, 22.098], [9.051, 9.098, 18.063], [6.465, 9.498, 20.997], [0.025, 6.604, 14.359], [9.053, 0.747, 22.1], [2.081, 5.379, 16.054], [7.578, 4.244, 20.708], [1.432, 8.285, 16.406], [7.936, 6.716, 15.184], [3.799, 0.749, 22.098], [5.051, 0.748, 20.513], [7.581, 0.746, 20.712], [1.975, 0.792, 18.252], [5.052, 7.747, 20.511], [3.799, 7.751, 22.095], [3.802, 4.25, 22.099], [5.784, 0.8, 17.977], [6.092, 9.473, 18.865], [3.028, 1.601, 12.148], [1.216, 6.003, 20.992], [5.388, 7.659, 18.274], [6.333, 5.983, 18.78], [6.466, 5.997, 20.996], [7.58, 7.749, 20.71], [5.051, 4.248, 20.515], [10.303, 0.749, 20.512], [5.617, 7.87, 16.319], [10.348, 6.002, 22.465], [8.925, 5.046, 15.852], [1.047, 6.097, 18.92], [3.825, 0.565, 17.79], [2.329, 7.753, 20.703], [2.331, 0.752, 20.706], [1.262, 9.501, 18.835], [6.465, 2.495, 20.998], [5.464, 3.381, 14.804], [1.213, 9.502, 20.992], [5.079, 5.043, 13.429], [1.327, 9.869, 15.207], [10.344, 9.502, 22.467], [1.216, 2.501, 20.994], [2.654, 2.502, 22.523], [7.203, 0.091, 16.728], [3.618, 6.849, 18.137], [5.725, 2.454, 16.501], [5.617, 5.074, 15.983], [5.09, 9.498, 22.465], [9.053, 4.246, 22.095], [5.096, 2.498, 22.471], [5.098, 6.002, 22.471], [7.901, 9.498, 22.53], [2.33, 4.251, 20.708], [8.04, 4.166, 17.416], [9.619, 3.068, 18.369], [10.302, 4.247, 20.509], [5.865, 6.799, 14.734], [10.454, 3.924, 16.885], [2.959, 0.129, 14.315], [0.96, 6.682, 15.824], [0.606, 7.319, 12.841], [8.776, 9.846, 12.86], [0.414, 1.17, 12.458], [1.322, 3.207, 15.33], [5.323, 1.801, 11.104], [10.006, 6.565, 16.871]]}, "structure_after_r2SCAN": {"cell_angstrom": [10.5, 10.5, 28.0], "elements": "Si Si O O O O Si Si O Si Si Si O O Si O O O O O Si Si Si O Si Si O O Si Si O Si O O O O O Si Si O O O O O O O O O O O Si O Si O O O Si O O O Si O O O O O O O O Si Si O O O O O Hf Hf Hf O O O Hf O O O O O Hf O Hf O Hf O O O O Hf O O Hf O Hf Hf Hf O O Hf Hf O Hf O O O O O Hf O O O O O Hf Hf Hf O Hf O Hf O O O O O O Hf O O O O O Hf O Hf O O Al Al O O Ca Ca O", "tags": "111011101000100000101010100111110001000011100110010010100101111001100101112111111212122221212121122212221112112222121112212121122211112222221121111111111", "positions_angstrom": [[1.544, 1.54, 11.299], [8.044, 1.155, 9.435], [1.789, 5.626, 9.744], [2.651, 1.291, 7.466], [5.229, 1.7, 13.262], [7.162, 5.908, 11.529], [3.499, 7.633, 12.182], [8.625, 1.405, 6.356], [4.416, 6.636, 11.216], [2.862, 2.906, 7.396], [1.826, 6.92, 8.749], [10.411, 3.842, 6.307], [1.414, 1.123, 16.167], [6.499, 3.457, 7.63], [7.624, 4.631, 7.674], [4.256, 3.054, 6.475], [7.015, 5.874, 6.85], [8.949, 10.359, 5.934], [4.201, 7.759, 13.61], [7.37, 8.236, 5.808], [9.31, 0.787, 12.122], [3.783, 0.12, 7.503], [2.341, 4.167, 10.145], [3.461, 9.398, 6.472], [7.78, 7.342, 11.807], [7.291, 8.768, 9.014], [8.755, 1.414, 8.0], [9.322, 7.254, 12.376], [8.884, 10.692, 16.872], [7.378, 4.475, 10.719], [8.584, 3.915, 11.657], [4.692, 5.127, 11.741], [2.096, 7.242, 5.603], [6.136, 8.044, 8.124], [7.091, 1.838, 5.87], [7.322, 3.97, 14.078], [9.135, 4.276, 7.219], [0.604, 6.722, 6.09], [6.324, 7.329, 6.661], [3.176, 3.6, 8.855], [8.437, 1.807, 13.003], [6.982, 8.027, 13.05], [7.166, 2.35, 10.021], [7.843, 4.937, 9.237], [9.776, 2.42, 5.724], [7.643, 8.137, 10.423], [1.624, 8.333, 9.507], [1.421, 3.504, 6.89], [3.222, 7.095, 7.926], [9.452, 1.625, 17.429], [3.409, 7.758, 6.448], [8.639, 8.682, 8.055], [8.549, 3.401, 13.208], [4.869, 7.239, 5.939], [3.413, 9.066, 11.36], [10.0, 7.893, 5.825], [8.78, 8.806, 6.407], [1.672, 0.318, 10.254], [7.026, 10.352, 9.262], [5.751, 4.116, 10.943], [3.641, 1.461, 13.562], [9.78, 3.855, 14.125], [1.281, 2.984, 10.568], [5.224, 0.85, 7.279], [3.758, 9.966, 8.964], [2.005, 7.034, 12.22], [3.333, 4.274, 11.406], [0.204, 5.249, 5.47], [0.657, 6.54, 7.708], [2.607, 9.514, 10.04], [5.748, 2.313, 6.758], [9.223, 0.834, 10.505], [4.11, 3.63, 17.912], [6.776, 2.757, 18.65], [8.122, 2.821, 22.233], [0.366, 8.721, 13.77], [5.944, 4.437, 17.766], [2.71, 4.989, 18.014], [0.249, 8.186, 18.116], [1.38, 2.941, 18.552], [3.377, 2.788, 14.465], [2.872, 6.325, 22.226], [8.823, 8.678, 14.154], [10.564, 2.824, 22.176], [9.636, 10.14, 15.444], [8.124, 6.319, 22.228], [2.865, 9.824, 22.23], [10.518, 8.076, 20.219], [9.268, 8.073, 21.806], [9.26, 9.466, 17.865], [6.682, 9.82, 20.705], [0.402, 6.113, 14.386], [9.269, 1.07, 21.808], [2.333, 5.341, 16.101], [7.795, 4.567, 20.416], [1.605, 8.342, 16.269], [7.964, 6.906, 14.984], [4.016, 1.072, 21.806], [5.268, 1.071, 20.221], [7.797, 1.068, 20.42], [2.174, 1.108, 17.993], [5.268, 8.07, 20.219], [4.016, 8.073, 21.803], [4.018, 4.573, 21.807], [5.909, 1.08, 17.802], [6.255, 9.716, 18.597], [3.007, 1.624, 12.015], [1.432, 6.326, 20.7], [5.476, 7.849, 18.079], [6.659, 6.332, 18.517], [6.682, 6.32, 20.704], [7.796, 8.072, 20.418], [5.268, 4.571, 20.223], [10.519, 1.072, 20.22], [5.569, 8.049, 16.106], [10.565, 6.325, 22.173], [9.046, 5.286, 15.597], [1.292, 6.422, 18.621], [3.983, 0.71, 17.545], [2.546, 8.076, 20.411], [2.547, 1.075, 20.414], [1.464, 9.811, 18.554], [6.681, 2.818, 20.706], [5.408, 3.492, 14.676], [1.429, 9.825, 20.7], [4.982, 5.14, 13.318], [1.354, 9.934, 15.106], [10.56, 9.825, 22.175], [1.433, 2.824, 20.702], [2.871, 2.824, 22.231], [7.338, 0.368, 16.515], [4.066, 6.4, 18.145], [5.86, 2.635, 16.321], [5.624, 5.22, 15.817], [5.307, 9.82, 22.173], [9.269, 4.569, 21.803], [5.313, 2.82, 22.179], [5.314, 6.324, 22.179], [8.117, 9.821, 22.238], [2.547, 4.574, 20.416], [8.111, 4.444, 17.169], [9.634, 3.423, 18.154], [10.519, 4.57, 20.217], [5.795, 6.922, 14.581], [10.529, 4.238, 16.69], [2.947, 0.114, 14.11], [1.173, 6.621, 15.88], [0.498, 7.127, 12.98], [8.75, 9.891, 12.622], [0.404, 1.179, 12.41], [1.323, 3.457, 15.064], [5.279, 1.816, 11.006], [10.06, 6.852, 16.67]]}, "run_times": ["melt and quench of 2 cells with the learned potential PET-MAD, 64 runs (153 atoms): 3,004 to 7,152 s each on 4 vCPUs (AMD EPYC).", "r²SCAN relaxation, 128 runs (153 atoms): 80 to 699 s each on 16 vCPUs (AMD EPYC, Intel Xeon).", "HSE06 single point, 4 runs (153 atoms): 375 to 753 s each on 16 vCPUs (AMD EPYC, Intel Xeon)."]}